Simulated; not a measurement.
{"formula": "Pd8Pt2Al", "space_group": "C2/m", "property": "Bader charges", "method": {"name": "r²SCAN, with Bader's analysis of the density", "program": "our DFT code", "known_error": "In our tests on over 100 crystals, our DFT code's and VASP's mean charges of an element differed by 0.01 e in the median, and by about 0.3 e at most, in perchlorates, where our DFT code's match a calculation with all the electrons."}, "notes": ["Sites are numbered by element in the order of the structure's list, and are given only where an element's atoms differ by 0.05 e or more.", "A Bader charge is not an oxidation state: in a salt it's usually smaller, and in an alloy it also counts how the atoms share the space.", "Our own script averages the atoms' charges, and gives any maximum of the density on a bond between two like atoms of a non-metal or metalloid to those atoms.", "Electrons between the atoms, as in an electride, count as an atom's unless the density has a maximum there.", "The values leave out spin–orbit coupling."], "structure": {"cell": {"a": 14.044, "b": 3.911, "c": 6.133, "beta": 104.99}, "sites": [["Pd", "4i", 0.089, 0, 0.4431], ["Pd", "4i", 0.1798, 0, 0.9081], ["Pd", "4i", 0.3665, 0, 0.8256], ["Pd", "4i", 0.4558, 0, 0.269], ["Pt", "4i", 0.2753, 0, 0.368], ["Al", "2a", 0, 0, 0]], "relaxed_in": "r²SCAN", "starting_structure": "a calculated one from the Alexandria database"}, "values": {"mean_charges_e": {"Pd": -0.19, "Pt": -0.19, "Al": 1.87}, "charges_of_unlike_sites_e": {"Pd1": -0.13, "Pd2": -0.11, "Pd3": -0.24, "Pd4": -0.26}, "mean_basin_volumes_Å3": {"Pd": 15.4, "Pt": 16.6, "Al": 6.6}}, "ground_state": {"method": "r²SCAN", "program": "our DFT code", "energy_above_hull_meV_per_atom": 8, "magnetic_order": "none"}, "run_times": {"this_property": ["Our DFT code, r²SCAN single point with Bader charges (11 atoms, 600 k-points): 14 s on 16 vCPUs (AMD EPYC)."]}}